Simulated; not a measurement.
{"formula": "MgSc2S4", "space_group": "Fd-3m", "property": "point defect", "of": {"defect": "Li on Mg's site"}, "method": {"name": "r²SCAN supercell at one k-point, searched from several starting structures in PBEsol, corrected for its size, and set against HSE06's band edges", "program": "VASP 6.6.1, with our DFT code for the band edges and the permittivity, and pydefect 0.10.1 for the correction", "known_error": "Twenty-four acceptors' levels were 0.26 eV from measured ones on average, and mostly too deep, and localised holes were up to 0.8 eV too deep; formation energies were 0.5 eV off for Schottky and Frenkel pairs, nearly all in halides, and a like calculation of neutral oxygen vacancies was 0.8 eV off."}, "notes": ["Charges from +1 to −1 were calculated, in a supercell of 56 atoms whose images lie 10.7 Å apart. There, at one mean-value k-point, away from Γ, VASP relaxed eight defect structures with PBEsol, and then, with r²SCAN, the best at each charge that the defect held. A relaxation stops, often at its first step in the second functional, once it is predicted to gain under 4 meV more in the first or 8 meV in the second, and that gain is counted. One that runs out of steps may have up to 50 meV left. The size correction (after Kumagai and Oba) uses a static permittivity of 13.9.", "This Li has no valence electron left to give once the defect's charge is −1, so at +1 the further holes are on the host's atoms, some of which may have formed a new bond. Only the nearest neighbours are listed, so longer bonds may be left out. HSE06 often makes so wide a gap too narrow, by a few tenths of an eV or, in the widest, by over 2 eV, so levels may lie further from one edge or both than is given, and one just inside the true gap may be missed. The edges' error also passes into the formation energies of charged states, and of those with a shallow or localised carrier.", "The remaining notes are on the crystal's structure and ground state.", "The gap in r²SCAN is typically 20 to 30% too narrow, by our tests."], "caution": "Some of these results are doubtful; see the notes after them.", "values": {"host_band_gap_eV": 2.63, "stable_charges": null, "transition_levels": [{"charges": "0/-1", "above_valence_band_eV": null, "below_conduction_band_eV": null}], "formation_energy_with_fermi_level_at_valence_band_top_eV": {"0": null, "-1": 1.53}, "formation_energy_with_fermi_level_in_mid_gap_eV": 0.22, "growth_for_these_energies": {"favours_the_defect": "most", "chemical_potentials_from_elements_at_0_K_eV": {"Li": -2.6, "Mg": -3.45}, "in_equilibrium_with": ["elemental S", "solid Sc₂S₃ from the Materials Project", "solid LiScS₂ from the Materials Project"]}, "unpaired_electrons": {"0": 1, "-1": 0}}, "structure": {"origin_choice": 2, "cell": {"a": 10.663}, "sites": [["Mg", "8a", 0.125, 0.125, 0.125], ["Sc", "16d", 0.5, 0.5, 0.5], ["S", "32e", 0.2577, 0.2577, 0.2577]], "relaxed_in": "r²SCAN", "starting_structure": "a measured one from the Crystallography Open Database"}, "ground_state": {"method": "r²SCAN", "program": "our DFT code", "energy_above_hull_meV_per_atom": 0, "magnetic_order": "none"}, "notes_on_the_results": {"notes": ["Aligned by the mean electrostatic potential, HSE06's valence-band top lies 0.35 eV below r²SCAN's, and its conduction-band bottom 0.27 eV above r²SCAN's, whose gap is 2.01 eV with the supercell's settings. Unless it is said below, a deep level stays put while those edges move, so its depth changes by that edge's shift.", "At a charge of −1, it has 4 S at 2.46 Å, where Mg had 4 S at 2.45 Å. At a charge of +1, it has 4 S at 2.37 to 2.52 Å, where Mg had 4 S at 2.45 Å, and 2 S atoms have moved 0.9 Å off their sites.", "The following capture's numbers are only for information, and aren't settled, since the energy of one of its two charges isn't. At a charge of 0 the defect can capture an electron from the conduction-band bottom, which frees 2.46 eV. The atoms then move, by 2.1 amu^½ Å in mass-weighted distance, and give 0.64 eV to phonons, so the emission peaks at 1.82 eV. Of that relaxation, 0.20 eV is the correction for the cell's size, mostly for the ions' polarisation beyond it. The motion and its forces are only those within the cell. By the forces that set off that motion, the phonons' mean energy is 34 meV, and so the Huang–Rhys factor is 19. That makes the band 0.35 eV wide at half its height in the cold, and 0.46 eV at 300 K. The two states' parabolas cross 1.3 eV up, which is the classical barrier to capture without light. Any error in HSE06's gap passes into these energies. This capture is at the level (0/−1), 0.17 eV above the valence-band top and 2.46 eV below the conduction-band bottom. That isn't among the levels above, since the state at a charge of 0 misses being stable by 0.17 eV where it comes nearest. In that state the hole traps itself. 38% of its orbital is on one S, with 6% on another S nearby. The first S's bond to Li, of 2.46 Å, lengthens by 0.11 Å, and its 3 bonds to Sc, of 2.54 Å, lengthen by between 0.10 and 0.27 Å.", "At a charge of +1, but for the move of the valence-band top to HSE06's, holes are bound hardly more deeply than in the perfect crystal, if at all, and may lie on the host. So that charge isn't counted. The charge 0 misses being stable by 0.17 eV. But its hole is taken to move with the valence-band top from r²SCAN to HSE06, which adds 0.35 eV, while those at +1 aren't, in much the same structure. So it may be stable, and its energy and levels aren't settled. Whether a charge more positive than 0 is stable isn't known, since that turns on an energy that this method can't give.", "These numbers aren't settled, and are only for information. The charges that came out stable are +1 and −1. With the Fermi level at the valence-band top, the formation energy came out at 0.85 eV at a charge of +1 and 1.36 eV at 0. A localised carrier's energy is from an orbital of the distorted cell without it, and moves with its band edge from r²SCAN to HSE06. Counted from the valence-band top, the runs put the level (+1/−1) at 0.34 eV.", "With the Fermi level less than 1.10 eV below the conduction-band bottom its energy is below zero, so it would form until it had pushed the Fermi level back."]}, "run_times": {"this_property": ["Our DFT code, r²SCAN single point (14 atoms, 3×3×3 k-mesh): 5 s on 4 vCPUs (AMD EPYC).", "Our DFT code, HSE06 single point (14 atoms, 3×3×3 k-mesh): 14 s on 16 vCPUs (AMD EPYC).", "Our DFT code, r²SCAN single point with band energies (14 atoms, 4×4×4 k-mesh, bands at 4 k-points): 10 s on 4 vCPUs (AMD EPYC).", "Our DFT code, r²SCAN DFPT Γ-point phonons, permittivity and Born charges with their ground state (14 atoms, 4×4×4 k-mesh, further k-points of its own for the field's response): 40 s on 16 vCPUs (AMD EPYC).", "pydefect, finite-size charge corrections, 11 runs: 2 to 3 s each on 4 vCPUs (AMD EPYC), summing to 30 s.", "Its runs, timed or not, include those on the perfect crystal, and any on an element, but not those behind its hull of competing phases."]}}